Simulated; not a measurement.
{"formula": "CaMgSiO4", "space_group": "Pnma", "property": "band gap under pressure", "method": {"name": "r²SCAN, from cells of slightly less and more volume with the shape and atoms relaxed, at 0 K", "program": "dft", "known_error": "In our tests of r²SCAN on nine mostly stiff crystals without moments, the gap's dE/d ln V was on average 1.0 eV from the measured one and its dE/dP 7 meV per GPa, though a soft crystal's error per GPa can be many times that."}, "notes": ["The remaining notes are on the crystal's structure and ground state.", "A crystal with this formula and space group has been made, but this one began from another, predicted structure, and needn't have the same arrangement of atoms.", "The gap in r²SCAN is typically 20 to 30% too narrow, by our tests."], "caution": "Some of these results are doubtful; see the notes after them.", "structure": {"cell": {"a": 9.054, "b": 6.77, "c": 5.167}, "sites": [["Ca", "4c", 0.1449, 0.25, 0.475], ["Mg", "4a", 0, 0, 0], ["Si", "4c", 0.3192, 0.25, 0.9676], ["O", "4c", 0.1384, 0.25, 0.9432], ["O", "4c", 0.3801, 0.25, 0.2664], ["O", "8d", 0.1188, 0.5591, 0.3132]], "relaxed_in": "r²SCAN", "starting_structure": "a calculated one from the Alexandria database"}, "values": {"gap_slope_with_pressure_meV_per_GPa": 56.1, "gap_slope_with_log_volume_eV": -6.81, "least_direct_gap_slope_with_log_volume_eV": -6.81, "hydrostatic_bulk_modulus_GPa": 121}, "measured": ["Measured: bulk modulus 113 GPa (monticellite, 300 K).", "Measured: bulk modulus 113 GPa (monticellite, single crystal, pressure derivative assumed 4, static compression XRD)."], "ground_state": {"method": "r²SCAN", "program": "dft", "energy_above_hull_meV_per_atom": 45, "band_gap_eV": 5.68, "magnetic_order": "none"}, "notes_on_the_results": {"notes": ["With 2% less and more volume (steps of 0.02 in ln V), and the shape and atoms relaxed, the pressure changes by +2.55 and −2.31 GPa, which is a bulk modulus of 121 GPa. Each 1% of volume changes a by 0.36%, b by 0.35% and c by 0.29%.", "The r²SCAN gap changes by +136 meV when squeezed and by −136 meV when stretched, so dE/d ln V is −6.81 eV and dE/dP is 56.1 meV per GPa.", "The gap stays direct, so the least direct gap has nearly the same slope.", "In this method a strain lowers the structure's energy, so it is mechanically unstable, and these results are for it with its symmetry kept.", "The remaining notes are on the crystal's structure and ground state.", "The crystal lies 45 meV per atom above another structure of this formula, a measured one (COD 2101344) in space group Pnma too but with its atoms arranged differently."]}, "run_times": {"this_property": ["r²SCAN relaxation in a fixed cell, 6 runs (28 atoms, 120 k-points): from 9 s (3 steps) to 30 s (4 steps) on 16 vCPUs, summing to 98 s.", "r²SCAN single point with band energies, 3 runs (28 atoms, 36 k-points, bands at 47 k-points): 7 to 23 s each on 16 vCPUs, summing to 49 s.", "Together these used 39 vCPU-minutes."]}}